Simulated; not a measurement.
{"formula": "HgCdTe2", "space_group": "R3m", "property": "band gap", "method": {"name": "HSE06, without phonons or spin–orbit coupling, but for the values that name the coupling", "program": "dft"}, "notes": ["The change that spin–orbit coupling makes to the gap is from HSE06 made self-consistent with it.", "The gap with the coupling is the one to compare with measurement.", "In our tests on 16 gaps under 4 eV, HSE06 with the coupling was 0.2 eV narrower than measured on average, and it can be 1 eV narrower in an ionic crystal."], "caution": "Some of these results are doubtful; see the notes after them.", "values": {"band_gap_eV": 0.59, "gap_type": "direct", "valence_top_at": "Γ", "conduction_bottom_at": "Γ", "least_direct_gap_eV": 0.59, "band_gap_with_spin_orbit_eV": 0.29, "least_direct_gap_with_spin_orbit_eV": 0.29}, "structure": {"cell": {"a": 4.615, "c": 22.559}, "sites": [["Hg", "3a", 0, 0, 0], ["Cd", "3a", 0, 0, 0.4996], ["Te", "3a", 0, 0, 0.1254], ["Te", "3a", 0, 0, 0.6249]], "relaxed_in": "r²SCAN+rVV10", "starting_structure": "a calculated one from the Materials Project"}, "ground_state": {"method": "r²SCAN+rVV10", "program": "dft", "energy_above_hull_meV_per_atom": 4, "band_gap_eV": 0.17, "band_gap_with_spin_orbit_eV": 0.0, "magnetic_order": "none"}, "notes_on_the_results": {"notes": ["In so narrow a gap the coupling may have inverted the bands, which this calculation doesn't check."], "on_the_method": {"known_error": "In our tests on 27 semiconductors to which it gave under 1 eV, HSE06 missed the measured gap by 0.2 eV on average."}}, "run_times": {"this_property": ["HSE06 single point (4 atoms, 108 k-points): 28 s on 16 vCPUs (AMD EPYC).", "HSE06 single point with band energies (4 atoms, 108 k-points, bands at 3 k-points): 53 s on 16 vCPUs (AMD EPYC).", "HSE06+SOC single point (4 atoms, 108 k-points): 60 s on 16 vCPUs (AMD EPYC).", "HSE06+SOC single point with band energies, 2 runs (4 atoms, 108 k-points, bands at 3 k-points): 96 s to 4.5 min each on 16 vCPUs (AMD EPYC).", "Together these used 2.3 vCPU-hours."]}}